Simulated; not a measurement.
{"formula": "Nb6MoSn", "space_group": "Pm-3", "property": "plasma frequency and Fermi velocity", "method": {"name": "r²SCAN", "program": "The DFT code and BoltzTraP2 26.3.1", "known_error": "In our tests on 28 metals, its plasma frequencies missed the measured ones by 13% in the median and were mostly too high, most of all in the magnets Fe and FeSn, at 1.7 and 2.6 times the measured."}, "notes": ["BoltzTraP2 interpolated the bands from 1482 irreducible k-points. The sums over the Fermi surface are at 300 K, without spin–orbit coupling. The plasma frequency is Drude's, unscreened. All electrons are taken to have one mean free path λ, which isn't calculated. Correlations that make electrons heavier are left out."], "values": {"plasma_frequency_eV": 3.04, "rms_fermi_velocity_1e5_m_per_s": 3.21, "resistivity_times_mean_free_path_1e-16_ohm_m2": 18.2}, "structure": {"cell": {"a": 5.252}, "sites": [["Nb", "6f", 0.2402, 0, 0.5], ["Mo", "1a", 0, 0, 0], ["Sn", "1b", 0.5, 0.5, 0.5]], "relaxed_in": "r²SCAN", "starting_structure": "a calculated one from the Alexandria database"}, "ground_state": {"method": "r²SCAN", "program": "dft", "energy_above_hull_meV_per_atom": 23, "magnetic_order": "none"}, "notes_on_the_results": {"notes": ["On their own k-mesh, these sums have 0.62 states per eV and atom at the Fermi level."]}, "run_times": {"this_property": ["r²SCAN single point with band energies, 2 runs (8 atoms, 432 k-points): 13 s (bands at 38 k-points) and 13 s (bands at 90 k-points) on 4 vCPUs (AMD EPYC).", "r²SCAN single point with band energies, 7 runs (8 atoms, 432 k-points): from 7 s (bands at 226 k-points) to 22 s (bands at 1,482 k-points) on 16 vCPUs (AMD EPYC), summing to 95 s.", "BoltzTraP2, band interpolation and Boltzmann transport, 5 runs (8 atoms): from 2 s (5 bands, 38 irreducible k-points) to 17 s (7 bands, 1,482 irreducible k-points) on 4 vCPUs (Intel Xeon), summing to 30 s.", "Together these used 29 vCPU-minutes."]}}